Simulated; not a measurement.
{"formula": "FeF4", "space_group": "P2_12_12_1", "property": "electric field gradients and quadrupole couplings", "method": {"name": "r²SCAN+U (U = 2.5 eV on Fe)", "program": "dft", "known_error": "In our tests on 74 crystals, none a known magnet or with a U, 83 quadrupole couplings lay typically 10% from the measured ones, but small ones can be far off, and in four salts with nearly degenerate d orbitals Fe's Mössbauer splittings were mostly 1.6 to 3 times too large."}, "notes": ["The gradients are for atoms at rest. Vzz is the tensor's principal value of largest size. A site's number counts its element's sites in the structure's order.", "The gradients are those of the magnetic state, whose order, uneven filling of the orbitals or slight distortion can give a site a gradient or an asymmetry that the structure's symmetry forbids. Where it makes a site's atoms differ, the largest is given.", "The remaining notes are on the crystal's structure and ground state.", "In our tests on five chlorides and bromides, the gap in r²SCAN with a U was up to 1.5 eV too narrow. We have tested no fluoride, whose gap may be several eV too narrow.", "r²SCAN+U can choose the wrong magnetic order, or give one to a crystal that really has none."], "caution": "The crystal's structure or ground state is in some doubt; see the notes after the results.", "structure": {"cell": {"a": 5.037, "b": 5.341, "c": 9.136}, "sites": [["Fe", "4a", 0.1577, 0.1281, 0.1305], ["F", "4a", 0.0672, 0.8835, 0.7406], ["F", "4a", 0.049, 0.4129, 0.2239], ["F", "4a", 0.1411, 0.6551, 0.4829], ["F", "4a", 0.2504, 0.1363, 0.5371]], "relaxed_in": "r²SCAN+U (U = 2.5 eV on Fe)", "starting_structure": "a calculated one from the Open Quantum Materials Database"}, "values": {"sites": {"Fe": {"Vzz_1e21_V_per_m2": 3.56, "asymmetry": 0.04}, "F1": {"Vzz_1e21_V_per_m2": 18.6, "asymmetry": 0.22, "Vzz_axis": "towards a neighbouring Fe"}, "F2": {"Vzz_1e21_V_per_m2": 17.7, "asymmetry": 0.21, "Vzz_axis": "towards a neighbouring Fe"}, "F3": {"Vzz_1e21_V_per_m2": 16.7, "asymmetry": 0.26, "Vzz_axis": "towards a neighbouring Fe"}, "F4": {"Vzz_1e21_V_per_m2": 18.4, "asymmetry": 0.21, "Vzz_axis": "towards a neighbouring Fe"}}}, "ground_state": {"method": "r²SCAN+U", "program": "dft", "energy_above_hull_meV_per_atom": 39, "magnetic_order": "ferromagnetic"}, "notes_on_the_results": {"notes": ["By Löwdin's projections, F1's p orbital along the axis of Vzz holds 1.64 electrons, and the two across it 1.91 each on average; F2's p orbital along the axis of Vzz holds 1.73 electrons, and the two across it 1.94 each on average; F4's p orbital along the axis of Vzz holds 1.64 electrons, and the two across it 1.91 each on average. These counts move charge from anions to cations, so they compare only between sites with like neighbours, and to about 0.03 electron. In our tests such counts followed large changes of a gradient, but not always those of about 10%.", "The remaining notes are on the crystal's structure and ground state.", "The crystal's relaxation moved far from the starting structure.", "Another structure of this formula, one built by analogy with a form of RuF₄, in space group P2_1/c, lies 9 meV per atom below the crystal.", "The electrons with a U may settle in several states, and this is the lowest that a search found in this cell."]}, "run_times": {"this_property": ["r²SCAN+U single point with electric field gradients (20 atoms, 160 k-points, spin-polarised): 54 s on 16 vCPUs (AMD EPYC).", "r²SCAN+U single point (20 atoms, 160 k-points, spin-polarised): 55 s on 16 vCPUs (AMD EPYC).", "Together these used 29 vCPU-minutes."]}}